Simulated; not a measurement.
{"formula": "Rb2U2ZrSe6", "space_group": "C2/m", "property": "orbital make-up of the electronic states", "method": {"name": "r²SCAN+rVV10, with Löwdin's projections of the states", "program": "our DFT code", "known_error": "In our tests on 61 crystals, our DFT code and VASP agreed within 0.05 eV on a centre and 1 point on a share nine times in ten, but another choice of orbitals often changes a share by 10 to 60% of itself, and typically moves a centre by 0.1 eV, or by 0.3 for an early metal's d and 0.7 for a metal's p."}, "notes": ["Our DFT code projects the states on free atoms' orbitals, made orthogonal by Löwdin's method, and our own script averages over energy, so counts and shares are approximate.", "A shell's centre is the mean energy of the middle 80% of its filled states, over all its element's atoms, and its marks are the means around their 10% and 90% points. Its count includes its share of the bonds, so a formally empty shell has one too.", "Energies are from the Fermi level, and states are counted down to −12 eV, or −17 for Rb 4p, U 6d, Zr 4d and Se 4p. A shell may have gaps between its marks, so its centre is a mean and needn't be a level. Weight in a distant band can pull a mark far out, and the centre too.", "In reality the 5f states of U are much changed by spin–orbit coupling and by correlation, which are left out, so their figures are only a rough guide.", "Densities of states are of both spins, and are converged to about 5%, except beside narrow peaks and in dips. Those at the Fermi level are averaged over about 0.1 eV, so beside a steep edge they take in its tail.", "The empty d shell of Rb isn't projected on, though those of Ca, Sr and Ba are. So the other atoms' figures take in part of that weight, and can read up to about a fifth higher than they would beside one of those three.", "The rest of the states lies in shells that aren't named, such as most elements' outer s, or in no orbital, as between the atoms. Most metals' empty p shells aren't projected on, so their neighbours' counts and shares take in part of that weight.", "The d shell of U is wide enough to take in part of the neighbours' states, so its weight in the filled states and at the Fermi level can be too high.", "These states are calculated without spin–orbit coupling, which would split Rb 4p and Se 4p.", "The remaining notes are on the crystal's structure and ground state.", "A partly filled 5f shell has several states in r²SCAN, and a calculation can end in one that is up to 0.1 eV per atom above the lowest, with another gap and another ranking of the magnetic orders.", "The ground state's moments on uranium are the spins alone, without the orbital moments that spin–orbit coupling brings. The real moments on uranium, and their order, may be quite different, or they may vanish.", "r²SCAN puts the filled 5f levels of uranium too high and the empty ones too low, which can close a gap, and then makes its magnetic order unreliable.", "r²SCAN+rVV10 can give a metal moments that are too large, or that the real one lacks, and can choose the wrong order."], "caution": "The crystal's structure or ground state is in some doubt; see the notes after the results.", "structure": {"cell": {"a": 7.153, "b": 12.271, "c": 8.446, "beta": 106.77}, "sites": [["Rb", "4g", 0, 0.1709, 0], ["U", "4h", 0, 0.3334, 0.5], ["Zr", "2c", 0, 0, 0.5], ["Se", "4i", 0.2469, 0, 0.3047], ["Se", "8j", 0.2257, 0.1568, 0.6963]], "relaxed_in": "r²SCAN+rVV10", "starting_structure": "a calculated one from the Alexandria database"}, "values": {"filled_shells": {"Rb 4p": {"electrons_per_atom": 6.0, "centre_eV": -12.3, "lower_mark_eV": -12.7, "upper_mark_eV": -12.1}, "U 6d": {"electrons_per_atom": 2.1, "centre_eV": null, "lower_mark_eV": null, "upper_mark_eV": -2.4}, "U 5f": {"electrons_per_atom": 3.1, "centre_eV": -0.68, "lower_mark_eV": -2.7, "upper_mark_eV": -0.2}, "Zr 4d": {"electrons_per_atom": 2.6, "centre_eV": null, "lower_mark_eV": null, "upper_mark_eV": -1.0}, "Se 4p": {"electrons_per_atom": 4.6, "centre_eV": -3.46, "lower_mark_eV": -4.7, "upper_mark_eV": -2.4}}, "states_at_the_fermi_level_per_eV_per_atom": 0.097, "mean_states_per_eV_per_atom_in_ranges_from_the_fermi_level": {"−1.5 to 0 eV": 0.36, "−0.3 to 0 eV": 0.42, "0 to 0.3 eV": 0.16, "0 to 1.5 eV": 0.81}, "shares_at_the_fermi_level_percent": {"U 5f": 64, "Se 4p": 13, "U 6d": 10, "Zr 4d": 10, "the rest": 3}, "states_at_the_fermi_level_per_eV_per_atom_of_its_element": {"U 6d": 0.053, "U 5f": 0.34, "Zr 4d": 0.11, "Se 4p": 0.023}}, "ground_state": {"method": "r²SCAN+rVV10", "program": "our DFT code", "energy_above_hull_meV_per_atom": 9, "magnetic_order": "ferromagnetic", "kind_of_order_is_decided_in_this_method": false}, "notes_on_the_results": {"notes": ["Part of U 6d lies far down, among the s bands, which pull its lower mark down to −13.6 eV, and can pull its centre too, which comes out at −4.91 eV, so neither is given as a value.", "Part of Zr 4d lies far down, among the s bands, which pull its lower mark down to −8.7 eV, and can pull its centre too, which comes out at −3.74 eV, so neither is given as a value.", "Within 1.5 eV of the Fermi level the density of states, per eV and atom and averaged over about 0.1 eV, is highest (1.69) at +1.40 eV. Unaveraged, it is under 0.002, as in a gap or a very light band, from about −2.02 to −0.72 eV.", "The remaining notes are on the crystal's structure and ground state.", "The magnetic order is undecided, since an order that lay near or below parallel spins in rougher runs has no final run on this structure.", "The ground state's bands, in r²SCAN+rVV10, touch or overlap only slightly, and that functional can close a real gap.", "Spin–orbit coupling takes the ground state's density of states at the Fermi level from 0.10 to 0.14 per eV per atom."]}, "run_times": {"this_property": ["Our DFT code, r²SCAN+rVV10 single point with density of states, with its SCF unconverged (22 atoms, 75 k-points, 480-point k-mesh for the density of states, spin-polarised): 11 min on 16 vCPUs (Intel Xeon).", "Our DFT code, r²SCAN+rVV10 single point with density of states (22 atoms, 75 k-points, 480-point k-mesh for the density of states, spin-polarised): 24 min on 32 vCPUs (Intel Xeon).", "Together these used 16 vCPU-hours."]}}